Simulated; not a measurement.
{"formula": "Sr2UF8", "space_group": "C2/m", "property": "magnetic ground state among collinear orders", "method": {"name": "r²SCAN+U (U = 1 eV on uranium)", "program": "dft", "known_error": "On oxides and halides of Ce and uranium we have tested it on only two measured magnets, which are too few to give its error."}, "notes": ["The moments are spins alone, and a site's is that within a sphere whose radius is about 0.4 of its atom's shortest bond.", "The values with spin–orbit coupling rest on a further run, with no atom moved and the spins started along c. All the others leave it out. A small change in an actinide's spin doesn't show that the coupling matters little.", "The moments on uranium are the spins alone, without the orbital moment, which opposes the spin and is usually as large or larger. The real moments on uranium, and their order, may be quite different, or they may vanish.", "In our tests on UO₂, CeO₂ and CeF₃, the gap in r²SCAN+U was about 1 to 3 eV too narrow (against the measured gaps in Chen and Kaltsoyannis, J. Phys. Chem. C 126, 11426, 2022; Lukens et al., Chemical Science, 2023; and Itoh et al., Journal of Luminescence, 2009).", "With spin–orbit coupling a gap in r²SCAN+U is usually too narrow, so it needn't be nearer the real one than the gap without."], "caution": "Some of these results are doubtful; see the notes after them.", "structure": {"cell": {"a": 14.163, "b": 4.078, "c": 5.621, "beta": 110.66}, "sites": [["Sr", "4i", 0.3185, 0, 0.3179], ["U", "2a", 0, 0, 0], ["F", "4i", 0.092, 0, 0.4059], ["F", "4i", 0.1486, 0, 0.9373], ["F", "4i", 0.2907, 0, 0.7159], ["F", "4i", 0.4778, 0, 0.1967]], "relaxed_in": "r²SCAN+U (U = 1 eV on uranium)", "starting_structure": "a calculated one from the Alexandria database"}, "values": {"magnetic_order": "antiferromagnetic", "kind_of_order_is_decided_in_this_method": false, "net_moment_μB_per_formula_unit": 0.0, "site_moments_μB": {"U": [1.67, -1.67]}, "with_spin_orbit": {"sizes_of_spin_moments_μB": {"U": 1.59}}, "without_it_on_the_same_k_points": {"sizes_of_spin_moments_μB": {"U": 1.67}}, "list_of_orders": [{"order": "the ground state's order (spins opposed in all of the U–U pairs at 4.08 Å, none at 5.62 Å and half at 7.37 Å)", "energy_meV_per_magnetic_atom": -0.5}, {"order": "spins opposed in all of the U–U pairs at 4.08 Å, all at 5.62 Å and half at 7.37 Å", "energy_meV_per_magnetic_atom": -0.4}, {"order": "spins opposed in none of the U–U pairs at 4.08 Å, all at 5.62 Å and none at 7.37 Å", "energy_meV_per_magnetic_atom": 0.0}, {"order": "spins opposed in none of the U–U pairs at 4.08 Å, none at 5.62 Å and all at 7.37 Å", "energy_meV_per_magnetic_atom": 0.0}, {"order": "parallel spins", "energy_meV_per_magnetic_atom": 0}]}, "ground_state": {"method": "r²SCAN+U", "program": "dft", "energy_above_hull_meV_per_atom": 16}, "notes_on_the_results": {"notes": ["By their coarse meshes of k-points, the list's energies can be several meV off.", "The lowest orders that were compared lie within 1 meV per magnetic atom of each other, so in this method the crystal would order only below about 10 K, if at all, unless other pairs of spins couple more strongly.", "The magnetic order is undecided, since the lowest states are too close to rank with confidence. One of them has a net moment of 2.0 μB per formula unit, and the values are for another. Spins are opposed in all of the U–U pairs at 4.08 Å and in none at 5.62 Å. The spins form alternating (110) layers, 3.9 Å apart.", "This is the lowest state found from seven collinear starts. The list's distances and energies, per U, are from rougher runs with fewer k-points, on the structure relaxed from parallel spins. With the full k-points, and relaxed only where that promised a gain, this state lies 0.5 meV per U below parallel spins. Relaxing this order promised next to no gain, so its structure is the one to which the parallel start relaxed. The gap depends on the order: in r²SCAN+U and on the same k-points, another state, with a net moment of 2.0 μB per formula unit, has a gap that is 0.13 eV narrower. The list leaves out further states, from 0.0 up.", "The electrons with a U may settle in several states, and this is the lowest that a search found in this cell."]}}